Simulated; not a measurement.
{"formula": "Mn2Al3Si3O11(OH)3", "space_group": "P2_1/m", "property": "relaxed structure and ground state", "method": {"name": "PBE0", "program": "dft", "in_general": "The crystal is relaxed with density functional theory in a plane-wave PAW code, using PBE0, a hybrid functional with a quarter of exact exchange, with spin. DFT starts from a learned potential's guess (PET-MAD or PET-OMat) where that lies near the starting structure, and from the starting structure too where the guess goes far. A few collinear magnetic orders are tried wherever a moment survives, and the relaxation keeps the starting symmetry unless such an order lowers it. All this is at 0 K, for perfectly ordered crystals, without zero-point energy, spin–orbit coupling, a Hubbard U or long-range dispersion forces. Here r²SCAN relaxes each crystal first and searches its magnetic orders. PBE0 then relaxes it again on a coarser k-mesh, and its energy is corrected to the usual mesh by the change that r²SCAN shows between the two. In HSE06, where we tested it, that leaves an error of about 2 meV per atom in an insulator, and up to 20 in a metal. Where both functionals give a crystal no moments and a gap of over 0.15 eV, and r²SCAN shows that the coarser mesh displaces its structure, that is corrected in the same way.", "caveats": ["This is ideal sursassite. The mineral also holds some Ca, Mg and Fe."]}, "structure": {"cell": {"a": 8.662, "b": 5.751, "c": 9.689, "beta": 109.3}, "sites": [["Mn", "2e", 0.2492, 0.25, 0.3273], ["Mn", "2e", 0.3343, 0.25, 0.6884], ["Al", "2a", 0, 0, 0], ["Al", "2b", 0.5, 0, 0], ["Al", "2c", 0, 0, 0.5], ["H", "2e", 0.0542, 0.25, 0.7309], ["H", "2e", 0.2066, 0.25, 0.9683], ["H", "2e", 0.4493, 0.25, 0.1757], ["Si", "2e", 0.658, 0.25, 0.4891], ["Si", "2e", 0.707, 0.25, 0.8065], ["Si", "2e", 0.807, 0.25, 0.1938], ["O", "2e", 0.0601, 0.25, 0.6307], ["O", "2e", 0.0875, 0.25, 0.9241], ["O", "2e", 0.4134, 0.25, 0.0672], ["O", "2e", 0.4956, 0.25, 0.3515], ["O", "2e", 0.5711, 0.25, 0.8922], ["O", "2e", 0.5924, 0.25, 0.6325], ["O", "2e", 0.9126, 0.25, 0.0825], ["O", "2e", 0.9486, 0.25, 0.3603], ["O", "4f", 0.1854, 0.5163, 0.1677], ["O", "4f", 0.2275, 0.5134, 0.4992], ["O", "4f", 0.3086, 0.5223, 0.8328]], "relaxed_in": "PBE0", "starting_structure": "a measured one from the Crystallography Open Database", "before_relaxation": {"space_group": "P2_1/m", "cell": {"a": 8.709, "b": 5.794, "c": 9.779, "beta": 108.95}, "sites": [["Mn", "2e", 0.2283, 0.25, 0.3252], ["Mn", "2e", 0.33, 0.25, 0.6869], ["Al", "2a", 0, 0, 0], ["Al", "2b", 0.5, 0, 0], ["Al", "2c", 0, 0, 0.5], ["H", "2e", 0.06, 0.25, 0.731], ["H", "2e", 0.2068, 0.25, 0.966], ["H", "2e", 0.44, 0.25, 0.176], ["Si", "2e", 0.6545, 0.25, 0.4941], ["Si", "2e", 0.7065, 0.25, 0.8067], ["Si", "2e", 0.8072, 0.25, 0.1917], ["O", "2e", 0.0627, 0.25, 0.631], ["O", "2e", 0.0879, 0.25, 0.9272], ["O", "2e", 0.4152, 0.25, 0.0706], ["O", "2e", 0.4888, 0.25, 0.3565], ["O", "2e", 0.5714, 0.25, 0.8935], ["O", "2e", 0.5893, 0.25, 0.6366], ["O", "2e", 0.9141, 0.25, 0.0807], ["O", "2e", 0.9487, 0.25, 0.3515], ["O", "4f", 0.1858, 0.5177, 0.1668], ["O", "4f", 0.2399, 0.5132, 0.4995], ["O", "4f", 0.3093, 0.5246, 0.837]]}}, "values": {"volume_Å3_per_atom": 9.11, "density_g_per_cm3": 3.66, "formation_energy_eV_per_atom": -2.531, "band_gap_eV": 5.94, "least_direct_gap_eV": 5.94, "magnetic_order": "antiferromagnetic", "net_spin_moment_μB_per_formula_unit": 0.0, "largest_atomic_spin_moment_μB": 4.29}, "measured": ["The calculation began from the structure of COD 9013690 (Nagashima et al., American Mineralogist, 2009, doi:10.2138/am.2009.3223)."], "notes_on_the_results": {"notes": ["Relaxed Mn₂Al₃Si₃O₁₁(OH)₃: space group P2_1/m, 50 atoms in the primitive cell, 9.11 Å³ per atom, 3.66 g/cm³", "Neighbours: Mn1 has 6 O (5 at 2.07 to 2.31 and 1 at 2.73 Å) [MnO₆ octahedron, uneven bonds, angles 67 to 104°; 3 more O at 3.09 to 3.15 Å]. Mn2 has 7 O at 2.16 to 2.47 Å. Al1 and Al2 have 6 O at 1.84 to 1.99 Å [AlO₆ octahedron, angles 82 to 98°]. Al3 has 6 O (2 at 1.87, 2 at 1.92 and 2 at 1.97 Å) [AlO₆ octahedron, angles 81 to 99°]. H1 has 1 O at 0.99 Å, and faces 1 O at 1.80 Å (O–H···O 168°). H2 and H3 have 1 O at 0.98 to 0.99 Å, and face 1 O at 1.62 to 1.73 Å (O–H···O 173 to 176°). Si1, Si2 and Si3 have 4 O at 1.59 to 1.67 Å [SiO₄ tetrahedron, angles 103 to 114°]. O1 has 1 H at 0.99 Å, 2 Al at 1.87 Å (Al–O–Al 100°) and 1 Mn at 2.25 Å. O2 and O3 have 1 H at 0.98 to 0.99 Å and 2 Al at 1.84 to 1.88 Å (Al–O–Al 99 to 103°). O4 has 1 Si at 1.59 Å and 1 Mn at 2.07 Å (Si–O–Mn 134°). O5 has 1 Si at 1.65 Å, 2 Al at 1.99 Å and 1 Mn at 2.33 Å. O6 has 2 Si at 1.65 and 1.67 Å (127° apart) and 1 Mn at 2.47 Å. O7 has 1 Si at 1.63 Å and 2 Al at 1.92 Å. O8 has 1 Si at 1.67 Å, 2 Al at 1.92 Å and 1 Mn at 2.73 Å. O9 and O11 have 1 Si at 1.61 to 1.62 Å, 1 Al at 1.87 to 1.90 Å (Si–O–Al 118 to 121°) and 1 Mn at 2.12 to 2.16 Å. O10 has 1 Si at 1.67 Å, 1 Al at 1.97 Å (Si–O–Al 127°) and 2 Mn at 2.31 and 2.32 Å. The shortest Al–Al distance is 2.88 Å, Si–Si 2.96 Å, Al–Si 2.98 Å, Mn–Si 3.05 Å, Mn–Al 3.21 Å and Mn–Mn 3.33 Å.", "Formation energy: −2.531 eV per atom, from antiferromagnetic δ-Mn (space group Im-3m, not its usual form), fcc Al (space group Fm-3m), H₂ molecules, Si (space group Fd-3m) and O₂ molecules.", "Magnetism: antiferromagnetic, with no net moment. Spins are opposed in all of the Mn1–Mn2 pairs at 3.33 Å and in none at 4.65 Å. The spins form alternating (001) layers, 3.3 to 5.8 Å apart. The moments within atomic spheres, whose radii are about 0.4 of each atom's shortest bond and so grow with it, are Mn1 ±4.18, Mn2 ±4.29, O4 ±0.03 μB. r²SCAN searched the magnetic orders from six collinear starts, and its best with opposed spins was then relaxed in PBE0, as were parallel spins. In PBE0 it lies 4.1 meV per Mn below them. In r²SCAN itself, the best order with opposed spins lies 4.4 meV per Mn below parallel spins.", "r²SCAN had relaxed the crystal to 9.09 Å³ per atom.", "Band gap (PBE0): 5.94 eV, direct, at Γ. The valence bands are as high at the zone-boundary point k = (0.5, 0, 0), to within 0.01 eV. On this structure r²SCAN's gap is 3.60 eV, and direct. Here k is in the reciprocal axes of the conventional cell."]}, "run_times": {"this_calculation": ["The learned potential PET-OMat, first guess at the structure, which DFT may not use (50 atoms): 17 s on 4 vCPUs (AMD EPYC).", "r²SCAN single point, 12 runs (50 atoms, spin-polarised): from 7 s (18 k-points, light settings) to 75 s (96 k-points) on 16 vCPUs, summing to 5.8 min.", "r²SCAN single point, 2 runs (50 atoms, 8 k-points, spin-polarised): 33 to 44 s each on 4 vCPUs (Intel Xeon).", "r²SCAN relaxation (50 atoms, 24 k-points, spin-polarised, 5 steps): 24 s on 16 vCPUs (AMD EPYC).", "PBE0 single point, 2 runs (50 atoms, 8 k-points, spin-polarised): 63 to 65 s each on 16 vCPUs.", "PBEsol+U single point, 2 runs (50 atoms, 9 k-points, spin-polarised): 33 to 43 s each on 4 vCPUs (Intel Xeon).", "PBE0 single point, 2 runs (50 atoms, 8 k-points, spin-polarised): 3.4 to 4.3 min each on 16 vCPUs.", "PBE0 relaxation, 2 runs (50 atoms, 8 k-points, spin-polarised, 5 steps): 1.9 to 2.5 min each on 16 vCPUs (AMD EPYC).", "r²SCAN single point with band energies, 2 runs (50 atoms, 96 k-points, spin-polarised): 74 s (bands at 20 k-points) and 2.5 min (bands at 61 k-points) on 16 vCPUs.", "PBE0 single point with band energies (50 atoms, 12 k-points, bands at 4 k-points, spin-polarised): 2.6 min on 16 vCPUs (Intel Xeon).", "Together these used 7.4 vCPU-hours."]}}